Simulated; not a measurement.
{"formula": "CuRuO3F", "space_group": "P-1", "property": "Mössbauer parameters", "of": {"nucleus": "99Ru"}, "method": {"name": "r²SCAN", "program": "dft", "known_error": "In our tests its isomer shifts missed 11 measured ones by 0.06 mm/s on average, of a range of 1.9."}, "notes": ["The parameters are for atoms at rest. Velocities are for the γ ray of 89.4 keV. They are calculated without the U, on the structure and in the magnetic order that r²SCAN+U gave. The coupling is eQVzz, for the excited level's tabulated quadrupole moment Q of +231 mb (Stone, IAEA, INDC(NDS)-0833, 2021).", "The hyperfine field rests on the calculated magnetic order, leaves out its orbital and dipolar parts, which can be as large, and isn't given as a value. In our tests on two oxides, with parallel spins, it was 0.9 and 2.9 times the measured one.", "The isomer shift is against Ru metal, from the density at the nucleus by a straight line that is fitted to the measured shifts of 11 sites. Four of those are complex ions, which we calculated in salts of our own choice. We haven't compared this nucleus's calculated couplings with measured ones.", "The gradients are those of the magnetic state, whose order, uneven filling of the orbitals or slight distortion can give a site a gradient or an asymmetry that the structure's symmetry forbids.", "The gradient at Ru depends on how its open d shell is filled, which spin–orbit coupling, left out here, can change. In our tests on four salts of Fe with nearly degenerate d orbitals, the splittings were mostly 1.6 to 3 times too large.", "Where the asymmetry is near 1, the signs and Vzz's axis say little.", "The remaining notes are on the crystal's structure and ground state.", "r²SCAN+U can choose the wrong magnetic order, or give one to a crystal that really has none.", "Where Cu is beyond divalent, the gap and the moments can be false: r²SCAN with a U gave both to LaCuO₃, whose films are paramagnetic metals (Wang et al., arXiv:2504.07369, 2025)."], "caution": "The crystal's structure or ground state is in some doubt; see the notes after the results.", "structure": {"cell": {"a": 3.778, "b": 6.376, "c": 6.448, "alpha": 65.89, "beta": 86.76, "gamma": 82.18}, "sites": [["Cu", "2i", 0.2142, 0.3521, 0.2022], ["Ru", "2i", 0.2419, 0.1544, 0.7992], ["O", "2i", 0.1933, 0.4026, 0.8878], ["O", "2i", 0.2476, 0.9151, 0.141], ["O", "2i", 0.2312, 0.3258, 0.5021], ["F", "2i", 0.3297, 0.86, 0.7372]], "relaxed_in": "r²SCAN+U (U = 3 eV on Cu)", "starting_structure": "a calculated one from the Open Quantum Materials Database"}, "values": {"sites": {"Ru": {"isomer_shift_mm_per_s": -0.04, "quadrupole_coupling_mm_per_s": 0.44, "Vzz_1e21_V_per_m2": 5.67, "asymmetry": 0.96, "Vzz_axis": "towards a neighbouring O", "contact_hyperfine_field_T": null}}}, "ground_state": {"method": "r²SCAN+U", "program": "dft", "energy_above_hull_meV_per_atom": 81, "magnetic_order": "antiferromagnetic"}, "notes_on_the_results": {"notes": ["At Ru the calculation gives a contact hyperfine field of size 44.4 T.", "By Löwdin's projections, Ru's d orbitals hold 6.00 electrons, and dxy + dx²−y² − (dxz + dyz)/2 − dz² is +0.06, with z along the axis of Vzz. These counts move charge from anions to cations, so they compare only between sites with like neighbours, and to about 0.03 electron. A positive imbalance makes Vzz more positive, but uneven p orbitals, which aren't counted, often outweigh it.", "The remaining notes are on the crystal's structure and ground state.", "The electrons with a U may settle in several states, and this is the lowest that a search found in this cell.", "The crystal has moments on Ru, which has no U, and in our tests on such compounds the gap in r²SCAN+U was typically a third of HSE06's.", "The ground state leaves out spin–orbit coupling, which is strong on Ru, and can change or remove the moments, and with them the order and any gap."]}, "run_times": {"this_property": ["r²SCAN single point, 3 runs (24 atoms, spin-polarised): from 32 s (48 k-points) to 82 s (150 k-points) on 16 vCPUs (AMD EPYC), summing to 3.0 min.", "r²SCAN single point with electric field gradients (24 atoms, 150 k-points, spin-polarised): 61 s on 16 vCPUs (AMD EPYC).", "Together these used 65 vCPU-minutes."]}}